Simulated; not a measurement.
{"title": "Diffusion of Ru through Ta, as an interstitial", "series": ["Guests in Ta, between the sites", "Ru in elemental metals, between the sites"], "method": "Plane-wave PAW DFT in our DFT code, in a neutral periodic cell of the ideal crystal, of fixed size, at 0 K, with no zero-point energy or spin–orbit coupling. The learned potential PET-OMat-S 1.0 proposed starting structures, and gives none of the values. r²SCAN relaxed them with quicker settings: a 2×2×2 k-mesh, a smearing of 0.2 eV, coarser grids, larger cores for a host's late metals, and plane waves that fade out around 390 eV. r²SCAN's energies are single points at those structures, on a 5×5×5 mesh (interpolated from a coarser one) with that cutoff at 450 eV and a search for lower electronic and magnetic states, and are extrapolated from a smearing of 0.1 eV to none. PBEsol, RPBE and optB86b-vdW gave single points on the coarse mesh, with spin only where r²SCAN has moments and with those structures stretched to each one's own lattice, and take r²SCAN's correction for the mesh. Tantalum has 13 valence electrons.", "search": "The potential found 3 forms and tried 34 paths between them. r²SCAN then made 44 relaxations, screened the saddles that could matter by single points, and made 26 climbing-image elastic bands, from bent starts. No saddle's vibrations were calculated. The search lets the guest push out a host atom that stays near, but adds no other defect to the ideal crystal. This is diffusion through the perfect lattice, while in a real film grain boundaries are often much faster.", "definitions": "The migration barrier is the highest saddle of the lowest path found on which the guest can travel without end, over the defect's lowest form. The highest saddle over the guest's own element is the solution energy plus the barrier. The guest comes from hexagonal close-packed Ru. A relaxation volume is by how much the defect would swell a free crystal, and directions are on the conventional cell's three axes.", "known_errors": "Against measurements, the main method's activation energies, by the lower of both routes, were 24% off on average (0.28 eV, and at worst 56% too low, for Ni in Zr) for 5 fast diffusers in Ti and Zr. Differences between guests in one host were off by 0.26 eV, which is 26% of their mean size, and 6 of the 6 over 0.3 eV had the right sign. That misses our mark for the values. The barrier wasn't checked apart from the other terms. In tests, a final mesh 1.6 times as dense moved 9 barriers by 0.01 eV on average (0.4% of their size, and 0.03 eV at most), and 21 vacancies' formation energies by 0.03 eV on average (1.4% of their size, and 0.13 eV at most). Cells of twice the size moved 14 barriers by 0.09 eV on average (3.0% of their size, and 0.39 eV at most), and 12 vacancies' formation energies by 0.07 eV on average (2.3% of their size, and 0.29 eV at most). VASP in our DFT code's place moved 7 barriers by 0.01 eV on average (0.3% of their size, and 0.02 eV at most), and 4 vacancies' formation energies by 0.01 eV on average (0.3% of their size, and 0.02 eV at most). The search can miss a lower path or form. Of 53 routes that a test searched again, twice as hard and with other potentials, 4 ended with a saddle or a resting form over 0.1 eV lower, and 2 with one that much higher, by up to 23% of the barrier. ", "doubts": ["Some of these results are doubtful; see the notes after them."], "host": {"name": "Ta", "structure": "body-centred cubic", "space_group": "Im-3m (229)", "r²SCAN lattice constants, Å": [3.305, 3.305, 3.305], "r²SCAN bulk modulus, GPa": 201, "supercell": "108 sites, at least 14.02 Å from their images"}, "values": {"migration barrier, eV": {"r²SCAN": 0.33, "PBEsol": 0.23, "RPBE": 0.28, "optB86b-vdW": 0.23}, "solution energy, eV": {"r²SCAN": 2.92, "PBEsol": 3.45, "RPBE": 2.99, "optB86b-vdW": 3.31}, "highest saddle over the guest's own element, eV": {"r²SCAN": 3.25, "PBEsol": 3.68, "RPBE": 3.26, "optB86b-vdW": 3.54}, "highest saddle over the guest on a host's site, eV": {"r²SCAN": 4.53, "PBEsol": 4.74, "RPBE": 4.38, "optB86b-vdW": 4.61}, "directions": "That barrier is for travel in all three dimensions.", "agreement": "r²SCAN, PBEsol, RPBE and optB86b-vdW put the migration barrier from 0.23 to 0.33 eV, a spread of 30% of r²SCAN's value."}, "rates": {"about": "Each is log₁₀ of a rate in s⁻¹, as ν exp(−E/kT) with that functional's energy. ν is 1.8 THz, the frequency in a sine-shaped well of the limiting hop's r²SCAN height, length and mass. That leaves out the entropy and the number of equivalent hops, which can add two or more decades, and an error of 0.1 eV is 0.75 decades at 400 °C. Where the barrier is under a few kT, this law doesn't hold.", "one interstitial's passages over the highest saddle": {"100 °C": {"r²SCAN": 7.8, "PBEsol": 9.1, "RPBE": 8.5, "optB86b-vdW": 9.1}, "400 °C": {"r²SCAN": 9.8, "PBEsol": 10.5, "RPBE": 10.2, "optB86b-vdW": 10.5}, "800 °C": {"r²SCAN": 10.7, "PBEsol": 11.2, "RPBE": 11.0, "optB86b-vdW": 11.2}}}, "the lowest form, in r²SCAN": {"form": "The guest lies off the sites, 1.37 Å from the nearest. Empty or shared sites: Ta (1.4 Å from the guest), Ta (1.5 Å from the guest). An atom of Ta lies off the sites, 2.32 Å from the guest. An atom of Ta lies off the sites, 2.33 Å from the guest.", "guest's nearest atoms' distances, Å": {"Ta": [2.32, 2.33, 2.61, 2.7, 2.72, 2.87, 2.89, 3.01]}, "guest's Bader charge, e": -1.63, "guest's Bader volume, Å³": 19.7, "guest's moment, μB": 0.0, "relaxation volume, Å³": 22.3, "atoms around the guest (x y z from it, Å)": "Ta -0.90 -1.52 1.50; Ta 1.63 1.16 -1.20; Ta -2.36 0.77 -0.80; Ta -0.53 2.51 0.84; Ta -0.53 -0.86 -2.52; Ta 1.08 0.73 2.56; Ta 1.08 -2.57 -0.75; Ta 2.74 -0.89 0.87; Ta -2.17 0.77 2.51; Ta -2.17 -2.54 -0.79; Ta -0.57 2.40 -2.42"}, "the highest saddle, in r²SCAN": {"on a hop in which": "the guest moves 1.49 Å and an atom of Ta moves 1.02 Å", "guest's nearest atoms' distances, Å": {"Ta": [2.29, 2.41, 2.41, 2.67, 2.67]}, "guest's Bader charge, e": -1.48, "guest's Bader volume, Å³": 19.1, "guest's moment, μB": 0.0, "relaxation volume, Å³": 22.5, "atoms around the guest (x y z from it, Å)": "Ta 0.00 -1.63 -1.61; Ta -1.99 0.95 0.96; Ta 1.99 0.95 0.96; Ta 0.00 2.52 -0.87; Ta 0.00 -0.88 2.53; Ta -1.61 0.72 -2.55; Ta 1.61 0.72 -2.55; Ta -1.61 -2.56 0.73; Ta 1.62 -2.56 0.73; Ta 0.00 2.41 2.42"}, "path": {"about": "Energies here are r²SCAN's with the quicker settings, over form A, which is the lowest with the final ones. These hops can be repeated without end, and each round advances the guest by 1.65 Å along [1 0 0] on average.", "forms": {"A": {"energy, eV": 0.0, "form": "The guest lies off the sites, 1.37 Å from the nearest. Empty or shared sites: Ta (1.4 Å from the guest), Ta (1.5 Å from the guest). An atom of Ta lies off the sites, 2.32 Å from the guest. An atom of Ta lies off the sites, 2.33 Å from the guest."}}, "hops": [{"from": "A", "to": "A", "in which": "the guest moves 1.49 Å and an atom of Ta moves 1.02 Å", "top, eV": 0.28}]}, "notes_on_the_results": {"doubts": ["The search stopped with hops still untried that might give a lower path."]}, "run_times": ["r²SCAN relaxation of the perfect supercell, in our DFT code (108 atoms): 93 s on 16 vCPUs (AMD EPYC).", "r²SCAN single points at the full cutoff, on the fine mesh with a search for lower electronic states, and on the coarse mesh, in our DFT code, 3 runs (108 to 109 atoms): 744 to 1,308 s each on 16 vCPUs (AMD EPYC).", "single points in PBEsol, RPBE, optB86b-vdW, in our DFT code, 2 runs (108 to 109 atoms): 172 to 566 s each on 8 vCPUs (AMD EPYC).", "relaxations of a reference crystal or molecule in each functional, in our DFT code, 4 runs (1 to 2 atoms): 5 to 13 s each on 8 vCPUs (AMD EPYC).", "a search for forms and paths with the learned potential PET-OMat-S 1.0, which only proposes structures (109 atoms): 1,330 s on 8 vCPUs (AMD EPYC).", "a stretch of the search for the lowest path, which is many r²SCAN relaxations and elastic bands, in our DFT code, 11 runs (109 atoms): 1,114 to 4,160 s each on 16 vCPUs (AMD EPYC)."]}